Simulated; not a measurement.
{"formula": "Cs2HfF6", "space_group": "P-3m1", "property": "the electronic and static permittivities, Born charges and optical vibrations at Γ", "method": {"name": "the dielectric response, starting from the crystal as relaxed in HSEsol", "program": "our DFT code", "run_in": "HSEsol", "as_run": ["Our DFT code calculated the response to a field and the vibrations at Γ by perturbation theory in HSEsol, for the relaxed crystal. The force constants come from a coarser k-mesh than usual, and are corrected by the change that r²SCAN shows between the two."], "by_quantity": ["birefringence: HSEsol, of the electrons alone, at long wavelengths; in size", "refractive index: HSEsol, of the electrons alone, at long wavelengths"], "in_general": "Perturbation theory gives the electronic permittivity and, except in most magnets, the Born charges. Where it can't take the ground state's functional, another stands in. Harmonic vibrations give the ions' part. Against measurements, r²SCAN's electronic permittivity was typically 5% off (HSE06's 2%), at worst 31% high or 66% low, and the top frequency 3%. Across 120 crystals, r²SCAN's static permittivity was typically 4% off below 20, and 21% above. Our DFT code gives the electrons' response and force constants. A repeat uses VASP. Our own scripts take slopes where runs give only forces or Berry phases, impose symmetry and sum rules, find the modes, and apply Gonze and Lee's formulas."}, "notes": ["Our DFT code calculated the response to a field and the vibrations at Γ by perturbation theory in HSEsol, for the relaxed crystal. The force constants come from a coarser k-mesh than usual, and are corrected by the change that r²SCAN shows between the two."], "values": {"electronic_permittivity": 2.21, "static_permittivity": 8.4, "refractive_index": 1.486, "birefringence": 0.023, "lowest_optical_vibration_at_Γ_in_cm⁻¹": 52, "highest_vibration_at_Γ_without_the_longitudinal_shift_in_cm⁻¹": 592, "highest_vibration_at_Γ_with_the_longitudinal_shift_in_cm⁻¹": 592}, "structure": {"cell": {"a": 6.337, "c": 4.974}, "sites": [["Cs", "2d", "1/3", "2/3", 0.3058], ["Hf", "1a", 0, 0, 0], ["F", "6i", 0.1515, 0.8485, 0.7787]], "relaxed_in": "HSEsol", "starting_structure": "a measured one from the Crystallography Open Database"}, "notes_on_the_results": {"notes": ["Electronic permittivity ε∞, with the ions held: 2.23 in the plane of a and b and 2.16 along c, with a mean of 2.21. Well below the gap and above the vibrations, the mean gives a refractive index of 1.486, and the birefringence is 0.023, with the lower index for a field along c.", "Born charges in e, as means over directions: Cs +1.37, Hf +4.40, F −1.19 (principal values −1.86, −0.92 and −0.79).", "Static permittivity, with the ions free and the cell held: 8.23 in the plane of a and b and 8.85 along c, with a mean of 8.44. Of the 6.23 that the ions add to the mean, 2.89 comes from the vibration at 72 cm⁻¹ (kinetic energy 52% Cs, 24% F and 24% Hf), 1.54 from that at 58 cm⁻¹ (52% Cs, 28% Hf and 20% F) and 0.72 from that at 198 cm⁻¹ (72% F and 28% Hf). The polar vibrations' mean frequency, weighted by what each adds and taken over inverse squares, is 77 cm⁻¹.", "Optical vibrations at Γ, without the longitudinal shift, in cm⁻¹: 52, 58*, 59, 64 (×2), 70 (×2), 72* (×2), 134* (×2), 149, 162*, 198* (×2), 232 (×2), 246, 472*, 478* (×2), 486 (×2), 592. Those marked * are infrared-active. The lowest one's kinetic energy is 100% Cs, and the highest one's 100% F. With the field that a long polar wave brings, the polar vibrations reach 541 cm⁻¹ at most, so the highest frequency is still the 592 of one that isn't polar."]}, "run_times": {"this_calculation": ["Our DFT code, HSEsol DFPT Γ-point phonons with their ground state (9 atoms, 48 k-points): 4.8 min on 16 vCPUs (AMD EPYC).", "Our DFT code, r²SCAN DFPT Γ-point phonons with their ground state, 2 runs (9 atoms): 33 s (80 k-points) and 40 s (48 k-points) on 16 vCPUs (AMD EPYC).", "Our DFT code, HSEsol single point (9 atoms, 18 k-points): 12 s on 16 vCPUs (AMD EPYC).", "Our DFT code, HSEsol DFPT permittivity and Born charges with their ground state (9 atoms, 18 k-points): 58 s on 16 vCPUs (AMD EPYC).", "Together these used 1.9 vCPU-hours."]}}